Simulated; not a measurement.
{"formula": "GeSi2O6", "space_group": "C2/c", "property": "point defect", "of": {"defect": "Al on Si's site"}, "method": {"name": "r²SCAN supercell at one k-point, searched from several starting structures in PBEsol, relaxed in VASP, given its energies by single points in our DFT code, corrected for its size, and set against HSE06's band edges", "program": "VASP 6.6.1 for the supercells' structures, with our DFT code for their energies, our DFT code for the band edges and the permittivity, and pydefect 0.10.1 for the correction", "known_error": "Twenty-four acceptors' levels were 0.26 eV from measured ones on average, and mostly too deep, and localised holes were up to 0.8 eV too deep; formation energies were 0.5 eV off for Schottky and Frenkel pairs, nearly all in halides, and a like calculation of neutral oxygen vacancies was 0.8 eV off. All those tests but the oxygen vacancies' had VASP's energies for the supercells, and not our DFT code's. The cells weren't relaxed again in our DFT code, which would usually change the energies only slightly. A capture's relaxation and emission peak are more sensitive to that."}, "notes": ["Charges from +1 to −1 were calculated, in a supercell of 72 atoms whose images lie 10.5 Å apart. There, at one mean-value k-point, away from Γ, VASP relaxed eight defect structures with PBEsol, and then, with r²SCAN, the best at each charge that the defect held. A relaxation stops, often at its first step in the second functional, once it is predicted to gain under 4 meV more in the first or 8 meV in the second, and that gain is counted. One that runs out of steps may have up to 50 meV left. The size correction (after Kumagai and Oba) uses a static permittivity of 3.7 to 5.1 by axis.", "The remaining notes are on the crystal's structure and ground state.", "The gap in r²SCAN is typically 20 to 30% too narrow, by our tests."], "caution": "Some of these results are doubtful; see the notes after them.", "structure": {"cell": {"a": 10.458, "b": 10.718, "c": 5.202, "beta": 120.38}, "sites": [["Ge", "4e", 0, 0.2088, 0.25], ["Si", "8f", 0.2117, 0.4201, 0.2928], ["O", "8f", 0.1145, 0.1161, 0.5543], ["O", "8f", 0.1092, 0.297, 0.1539], ["O", "8f", 0.1745, 0.4807, 0.5319]], "relaxed_in": "r²SCAN", "starting_structure": "a calculated one from the Alexandria database"}, "values": {"host_band_gap_eV": 6.63, "stable_charges": [0, -1], "further_charges_may_be_stable": true, "transition_levels": [{"charges": "0/-1", "above_valence_band_eV": 2.39, "below_conduction_band_eV": 4.24, "kind": "hole localised at the defect"}], "formation_energy_with_fermi_level_at_valence_band_top_eV": {"0": 1.78, "-1": 4.17}, "formation_energy_with_fermi_level_in_mid_gap_eV": 0.86, "growth_for_these_energies": {"favours_the_defect": "most", "chemical_potentials_from_elements_at_0_K_eV": {"Al": -6.67, "Si": -6.86}, "in_equilibrium_with": ["the phases into which the crystal would decompose, in its place", "O₂ gas at 1000 K and 1 bar", "solid GeO₂ from the Materials Project", "solid SiO₂ from the Materials Project", "solid Al₂GeO₅ (structure by analogy)"]}, "unpaired_electrons": {"0": 1, "-1": 0}, "capture_of_a_carrier": {"charge_before": 0, "captures": "electron", "zero_phonon_line_eV": 4.24, "relaxation_energy_eV": 1.37, "mean_phonon_energy_meV": 73, "huang_rhys_factor": 18.7, "classical_barrier_to_nonradiative_capture_eV": 1.51, "emission_peak_if_radiative_eV": 2.88, "emission_width_at_300_K_eV": 0.79}}, "ground_state": {"method": "r²SCAN", "program": "our DFT code", "energy_above_hull_meV_per_atom": 42, "magnetic_order": "none"}, "notes_on_the_results": {"notes": ["Aligned by the mean electrostatic potential, HSE06's valence-band top lies 0.87 eV below r²SCAN's, and its conduction-band bottom 0.35 eV above r²SCAN's, whose gap is 5.41 eV with the supercell's settings. Unless it is said below, a deep level stays put while those edges move, so its depth changes by that edge's shift.", "The formation energies and levels are from single points in our DFT code with r²SCAN, at the same k-point, on the structures that VASP relaxed: the perfect cell's and the defect's at charges of +1, 0 and −1, and also as the trapped hole distorts it. The elements' energies are our DFT code's too, as the chemical potentials are. The structures, the spins, the orbitals that decide which states count and the relaxation that follows a capture are VASP's. So are r²SCAN's own gap and band edges above, and the energy by which the perfect crystal traps a carrier, which therefore compares only roughly with the energies here.", "At the level (0/−1) the hole is localised on a single O (one with 1 Al and 1 Ge neighbours). Its energy is taken from the orbital that it empties, in the distorted cell with that orbital filled, since r²SCAN would spread it out, and moves with the valence-band top from r²SCAN to HSE06. It isn't known whether the defect can turn positive, since no starting structure put a second hole into the first one's distortion.", "At a charge of −1, it has 4 O at 1.73 Å, where Si had 4 O at 1.62 Å. At a charge of 0 the defect has the localised hole. 82% of its orbital is on one O, with 9% on another O nearby. The first O's bond to Ge, of 1.71 Å, lengthens by 0.11 Å, and its bond to Al, of 1.74 Å, lengthens by 0.12 Å.", "These energies put the crystal 42 meV per atom above its competing phases of other formulas, so it is taken as level with them, which narrows the chemical potentials' range or fixes them.", "At a charge of 0 the defect can capture an electron from the conduction-band bottom, which frees 4.24 eV. The atoms then move, by 2.8 amu^½ Å in mass-weighted distance, and give 1.37 eV to phonons, so the emission peaks at 2.88 eV. Of that relaxation, 0.38 eV is the correction for the cell's size, mostly for the ions' polarisation beyond it. The motion and its forces are only those within the cell. By the forces that set off that motion, the phonons' mean energy is 73 meV, and so the Huang–Rhys factor is 19. That makes the band 0.74 eV wide at half its height in the cold, and 0.79 eV at 300 K. The two states' parabolas cross 1.5 eV up, which is the classical barrier to capture without light. Any error in HSE06's gap passes into these energies. Stiff modes rule the phonons' mean energy, so the Huang–Rhys factor is a lower bound. The electron is taken from its band's edge, though by this method it first traps itself in this crystal, by 0.81 eV, which would lower the zero-phonon line by as much. In our tests in GaN, this method's emission peaks were 0.15 to 0.9 eV too low.", "By this method a hole also traps itself in the perfect crystal, by 0.71 eV, so no more than the rest of its depth binds it to the defect.", "O₂ is taken as no richer than at 1000 K and 1 bar, and all else is at 0 K. With the Fermi level less than 2.46 eV below the conduction-band bottom its energy is below zero, so it would form until it had pushed the Fermi level back.", "Only the nearest neighbours are listed, so longer bonds may be left out. HSE06 often makes so wide a gap too narrow, by a few tenths of an eV or, in the widest, by over 2 eV, so levels may lie further from one edge or both than is given, and one just inside the true gap may be missed. The edges' error also passes into the formation energies of charged states, and of those with a shallow or localised carrier.", "The remaining notes are on the crystal's structure and ground state.", "The crystal's relaxation moved far from the starting structure."]}, "run_times": {"this_property": ["Our DFT code, r²SCAN single point, 6 runs: from 8 s (18 atoms, 45 k-points) to 79 s (72 atoms, 1 k-point, spin-polarised) on 4 vCPUs (Intel Xeon), summing to 4.6 min.", "Our DFT code, HSE06 single point (18 atoms, 24 k-points): 36 s on 16 vCPUs (AMD EPYC).", "Our DFT code, r²SCAN single point with band energies (18 atoms, 90 k-points, bands at 4 k-points): 16 s on 4 vCPUs (AMD EPYC).", "Our DFT code, r²SCAN DFPT Γ-point phonons, permittivity and Born charges with their ground state (18 atoms, 45 k-points, further k-points of its own for the field's response): 29 s on 16 vCPUs (AMD EPYC).", "pydefect, finite-size charge corrections, 17 runs: 2 to 5 s each on 4 vCPUs, summing to 50 s.", "Our DFT code, r²SCAN single point with band energies (18 atoms, 90 k-points, bands at 14 k-points): 19 s on 4 vCPUs (Intel Xeon).", "Its runs, timed or not, include those on the perfect crystal, and any on an element, but not those behind its hull of competing phases."]}}